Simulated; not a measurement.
{"step": "Rh(MeCp)(chd)* + O* → Rh(chd)* + cyclo[C(CH3)(O)CHCHCHCH]*", "abbreviations": {"MeCp": "methylcyclopentadienyl, C6H7", "chd": "1,3-cyclohexadiene, C6H8"}, "face": "Rh(100)", "about": "Part of a network of reactions for the thermal atomic layer deposition of Rh on itself. The slab was cut from the crystal at rev-vdW-DF2's lattice (a = 3.811 Å), and is 7.6 Å thick, with its lowest 60% of atoms held. In rev-vdW-DF2 its surface energy is 14% above that of the lowest face that was tried, (111). In rev-vdW-DF2's tests of this slab with Cl, CO and an adatom, a finer k-mesh than the energies' moved an energy of adsorption by up to 0.01 eV (0.6%), a wider cell (where the site was the same) by 0.007 eV (0.4%), and more held layers by 0.02 eV (1.1%), where the percentages are of those energies' mean size.", "method": "Plane-wave PAW DFT in our DFT code. rev-vdW-DF2 made the structures and vibrations, from starts that learned potentials proposed, and r²SCAN+rVV10, optB88-vdW and RPBE are single points on those structures. optB88-vdW is close kin to rev-vdW-DF2, so their agreement shows little, and RPBE has no dispersion, so it binds large fragments too weakly. A star marks what is adsorbed. Each fragment is alone in its cell on a clean face, where a film that grows is crowded and rough. Energies are electronic, with no zero-point energy unless they say so. The slab is Rh125, with its lowest 75 atoms held, in a cell of 1.82 nm² by 27.5 Å, with a dipole correction. Its k-mesh is 2×2 shifted for structures and 3×3 shifted for energies, which are extrapolated from a Gaussian smearing of 0.2 eV. Each energy had a search for lower electronic states. rev-vdW-DF2's also tested for a magnet, and the other methods have spin only where it found one. Wavenumbers are with the slab held still, so by the reduced mass the stretch of a bond to one of its atoms is too low, by up to about half where that atom is much the lighter. Reactants and products are each at their lowest found, and apart, from runs that aren't among those timed here. For a metal complex that any cycle doses, a whole silane, H2, O2, O3 and N2O, that is only among the forms in which it lands from the gas. Atoms count as bonded within 1.22 times the sum of their covalent radii plus 0.1 Å, and hollows of different stacking aren't told apart.", "search": "The learned potential PET-MAD began 64 scans, and refined the lowest, which it also tried at 24 other places. Another learned potential climbed from 32 copies of the lowest tops. DFT tried 3 of the lowest paths, and a lower one may exist. Moves between sites and conformers are taken to be faster than the step. One calculator jumped between all these structures, which is the likely cause of any warning on its trajectory's energy.", "known_errors": ["Against 15 barriers of small molecules on Ru, Rh, Ir and NiAl, derived from measurements (three are those of functionals that match molecular beams, one of them RPBE), the mean absolute error was 0.41 eV (46% of the mean size) in rev-vdW-DF2, 0.50 (55%) in r²SCAN+rVV10, 0.35 (39%) in optB88-vdW and 0.16 (18%) in RPBE. On average rev-vdW-DF2 put the 7 from the gas 0.56 eV (77%) too low, the 5 splittings on the surface 0.29 eV (31%) too low and the 3 recombinations 0.28 eV (22%) too high. In rev-vdW-DF2, 29 differences between them of over 0.2 eV (0.87 on average) were 58% off, and 86% had the right sign. So rev-vdW-DF2 missed our pass mark (0.2 eV and 25%, with differences under 50% off and 85% right in sign). RPBE met it. Trends between faces are barely tested. No measured case had a halogen, a precursor or a large ligand, or was on Mo or a silicide.", "In all 26 whole reactions that were checked against tabulated enthalpies (of metal halides, carbonyls and RuO₄), all four methods put the way from the gaseous precursor to the film too far uphill, by a mean 1.6 to 1.9 eV a molecule (47% to 57% of the mean size). Their spread doesn't show this error, and how it's shared among the steps is unknown.", "A random 162 steps were searched again on PET-MAD alone, about three times as hard and from another seed. In rev-vdW-DF2 its top was over 0.1 eV lower (about 14% of a typical barrier) in 24, and that much higher in 11. Only 10 of the lower ones were converged saddles that lead to the products, and those were at most 0.5 eV lower.", "As a test of the program alone, VASP made r²SCAN+rVV10 single points on the same structures for 1099 steps of smaller fragments without spin. Its barriers differed from our DFT code's by a mean 0.004 eV (0.6% of their mean size), and by at most 0.03."], "outcome": "On the lowest proposed path DFT couldn't converge this step's saddle, so the barrier is only an estimate, which may be too high or too low. The top is no stationary point: DFT relaxed it with its reacting coordinates held where PET-MAD's path was highest, and with springs on any other bond within the adsorbate that was about to part. ", "reaction_energy_eV": {"rev-vdW-DF2": -2.21, "r²SCAN+rVV10": -2.41, "optB88-vdW": -2.21, "RPBE": -1.35, "range": "1.06 eV, 52% of their mean size (0.20 eV without RPBE)", "signs": "agree"}, "in_rev-vdW-DF2": {"apart": {"Rh(MeCp)(chd)*": "C to 1 Rh (×5)", "O*": "O to 4 Rh", "Rh(chd)*": "Rh to 4 Rh; C to 1 Rh (×2)", "cyclo[C(CH3)(O)CHCHCHCH]*": "O to 2 Rh; C to 1 Rh (×4)"}, "at_the_top": {"bonds_to_the_slab_Å": {"C6–Rh(s)": [2.15], "C7–Rh(s)": [2.16], "C9–Rh(s)": [2.32], "C11–Rh(s)": [2.39, 2.43], "C13–Rh(s)": [2.26], "O29–Rh(s)": [1.9, 1.9]}, "own_bonds_Å": {"C2–C6": 1.52, "C6–C7": 1.49, "Rh1–C9": 2.25, "C7–C9": 1.47, "Rh1–C11": 2.13, "C9–C11": 1.48, "Rh1–C13": 2.39, "C6–C13": 1.5, "C11–C13": 1.47, "Rh1–C15": 2.12, "Rh1–C17": 2.12, "C15–C17": 1.43, "Rh1–C19": 2.13, "C17–C19": 1.43, "C19–C21": 1.51, "C21–C24": 1.54, "Rh1–C27": 2.12, "C15–C27": 1.43, "C24–C27": 1.51}, "bader_charge_e": -0.6, "bader_charges_e": {"Rh1": 0.44, "C2": 0.02, "C6": -0.06, "C7": -0.1, "C9": -0.2, "C11": -0.21, "C13": -0.19, "C15": -0.09, "C17": -0.08, "C19": -0.06, "C21": 0.05, "C24": 0.05, "C27": -0.05, "O29": -0.75}, "work_function_eV": {"clean": 5.37, "with_it": 4.11}, "d_band_centre_of_the_bonded_atoms_when_clean_eV": -1.69, "largest_move_of_a_slab_atom_Å": 0.13, "wavenumbers_cm-1": "18 28 43 55 70 90 92 114 126 146 170 176 224 241 276 308 358 372 382 413 431 440 508 514 519 544 559 581 626 726 740 749 772 779 810 813 819 832 841 863 880 903 912 924 955 980 983 994 997 1003 1050 1083 1102 1126 1159 1165 1201 1219 1246 1252 1267 1303 1310 1323 1343 1390 1403 1409 1411 1432 1444 1445 2881 2906 2917 2943 2961 2970 3034 3036 3044 3048 3055 3063 3064 3078 3091"}}, "notes": ["Rh(MeCp)(chd)* is taken as it lands from the gas, with no full bond from its Rh to the slab. A form with one may be much lower, and may be the one in which it lands on another face.", "Whatever has over nine atoms other than H is in a wider cell than the rest. Each energy is taken against its own cell's clean slab."], "run_times": ["a search for a fragment's poses with the learned potential PET-MAD (153 atoms): 1,445 s on 16 vCPUs (Intel Xeon).", "a search for a step's saddles with the learned potential PET-MAD (154 atoms): 7,832 s on 16 vCPUs (AMD EPYC).", "rev-vdW-DF2 search for a saddle and its ends in our DFT code, with the learned potential PET-MAD choosing the steps (154 atoms): 8,320 s on 16 vCPUs (AMD EPYC).", "rev-vdW-DF2 relaxation of a slab in our DFT code (125 atoms): 209 s on 16 vCPUs (Intel Xeon).", "a run of our DFT code that needed more memory, 2 runs (125 to 154 atoms): 309 to 1,071 s each on 16 vCPUs (AMD EPYC, Intel Xeon).", "rev-vdW-DF2 single point on a slab in our DFT code, with a search for lower electronic states, 2 runs (125 to 154 atoms): 509 to 957 s each on 32 vCPUs (AMD EPYC, Intel Xeon).", "r²SCAN+rVV10 single point on a slab in our DFT code, with a search for lower electronic states, 2 runs (125 to 154 atoms): 551 to 649 s each on 16 vCPUs (Intel Xeon).", "optB88-vdW single point on a slab in our DFT code, with a search for lower electronic states, 2 runs (125 to 154 atoms): 224 s each on 16 vCPUs (AMD EPYC, Intel Xeon).", "RPBE single point on a slab in our DFT code, with a search for lower electronic states, 2 runs (125 to 154 atoms): 101 to 240 s each on 16 vCPUs (AMD EPYC).", "rev-vdW-DF2 single point on a slab in our DFT code, with a search for lower electronic states (125 atoms): 273 s on 16 vCPUs (Intel Xeon).", "searches for saddles and their ends with a learned potential, and not DFT (154 atoms): 24 s on one shared H100.", "rev-vdW-DF2 force constants of an adsorbate by finite differences in our DFT code, 5 runs (154 atoms): 1,705 to 2,128 s each on 16 vCPUs (AMD EPYC, Intel Xeon)."]}